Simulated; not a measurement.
{"formula": "Cd2As3I", "space_group": "C2/c", "property": "lattice thermal conductivity", "of": {"temperature_K": 600}, "method": {"name": "the phonons' Boltzmann equation with three-phonon, four-phonon and isotope scattering, and wave-like tunnelling between branches, on forces from r²SCAN+rVV10", "program": "The DFT code, phono3py 4.13 and FourPhonon 1.3, with our own scripts for the force constants", "known_error": "In our test of r²SCAN near 300 K on 7 crystals with such strongly damped phonons, it was typically a factor of 1.4 from the measured value, and mostly too low."}, "notes": ["The conductivity is a mean over directions, for the perfect lattice as it is at 0 K, whether or not that survives to this temperature.", "The force constants were fitted to the forces in 118 randomly displaced supercells, with Born charges found by perturbation theory with r²SCAN.", "The strongest bonds set the cubic forces' share, which says little of a loosely held atom.", "The carriers' medians are weighted by the heat that each mode carries, and that of the free path needn't be the product of the other two. These medians follow whichever modes still carry the heat, so more scattering can raise them.", "Branches are counted from the lowest at each wavevector.", "The phonons' mesh has 686 wavevectors, and a listed mode's share of the heat is that of all its equivalent wavevectors together. The modes nearest Γ also stand for the longer waves that the mesh misses, so their shares, and those of the lowest frequencies, depend on the mesh. The four-phonon rates are sampled at random, so the lifetime and share of a mode that is scattered mostly that way can be far off.", "Tunnelling between branches is in the conductivity, and is left out of the shares of the heat and of the medians.", "An element's sites are numbered in the order in which the structure lists them.", "Wavevectors q are in the reciprocal axes of the conventional cell.", "The values leave out spin–orbit coupling.", "The remaining notes are on the crystal's structure and ground state.", "The gap in r²SCAN+rVV10 is typically 20 to 30% too narrow, by our tests."], "caution": "Some of these results are doubtful; see the notes after them.", "values": {"conductivity_W_per_m_K": 0.78, "conductivity_by_axis_W_per_m_K": {"a": 0.86, "b": 0.79, "c": 0.75}, "principal_conductivities_W_per_m_K": [0.64, 0.79, 0.91], "isotopically_pure_conductivity_W_per_m_K": 0.78, "conductivity_in_100_nm_grains_W_per_m_K": 0.61, "conductivity_by_axis_within_one_100_nm_grain_W_per_m_K": {"a": 0.68, "b": 0.64, "c": 0.56}, "frequency_below_which_heat_is_carried_in_100_nm_grains_cm-1": {"50%": 28, "90%": 123}, "percent_of_heat_by_the_lowest_three_branches_in_100_nm_grains": 67, "lattice_thermal_diffusivity_mm2_per_s": 0.51, "isochoric_heat_capacity_MJ_per_m3_K": 1.54, "heat_carriers": {"median_free_path_nm": 24, "median_speed_km_per_s": 1.7, "median_lifetime_ps": 13, "percent_of_heat_capacity_that_carries_half_the_heat": 0.43}, "frequency_below_which_heat_is_carried_cm-1": {"50%": 25, "90%": 99}, "percent_of_heat_by_frequency_cm-1": {"0 to 20": 34, "20 to 40": 42, "40 to 60": 6, "60 to 80": 6, "80 to 100": 3, "100 to 120": 2, "120 to 140": 1, "140 to 160": 2, "over 160": 5}, "percent_of_heat_by_branch": {"1": 33, "2": 25, "3": 17, "4": 2, "5": 1, "6": 1, "7 to 36": 21}, "modes_that_carry_the_most_heat": [{"branch": 3, "at": "q = (0, 0, 1/7)", "equivalent_wavevectors": 2, "frequency_cm-1": 20, "speed_km_per_s": 3.2, "lifetime_ps": 25, "percent_of_heat": 3.0}, {"branch": 1, "at": "q = (1/7, 1/7, −1/7)", "equivalent_wavevectors": 4, "frequency_cm-1": 16, "speed_km_per_s": 1.9, "lifetime_ps": 46, "percent_of_heat": 2.8}, {"branch": 3, "at": "q = (1/7, 0, 0)", "equivalent_wavevectors": 2, "frequency_cm-1": 20, "speed_km_per_s": 3.5, "lifetime_ps": 20, "percent_of_heat": 2.8}, {"branch": 1, "at": "q = (1/7, 1/7, 0)", "equivalent_wavevectors": 4, "frequency_cm-1": 13, "speed_km_per_s": 1.6, "lifetime_ps": 55, "percent_of_heat": 2.7}, {"branch": 3, "at": "q = (0, 1/7, 0)", "equivalent_wavevectors": 2, "frequency_cm-1": 18, "speed_km_per_s": 3.5, "lifetime_ps": 23, "percent_of_heat": 2.6}, {"branch": 2, "at": "q = (0, 0, 1/7)", "equivalent_wavevectors": 2, "frequency_cm-1": 12, "speed_km_per_s": 1.9, "lifetime_ps": 58, "percent_of_heat": 2.6}, {"branch": 1, "at": "q = (1/7, 0, 0)", "equivalent_wavevectors": 2, "frequency_cm-1": 10, "speed_km_per_s": 1.8, "lifetime_ps": 72, "percent_of_heat": 2.5}, {"branch": 1, "at": "q = (0, 1/7, 0)", "equivalent_wavevectors": 2, "frequency_cm-1": 9, "speed_km_per_s": 1.8, "lifetime_ps": 82, "percent_of_heat": 2.5}], "heat_capacity_weighted_anharmonic_linewidth_percent_of_frequency": 5.6, "that_linewidth_without_four_phonon_scattering_percent": 3.1, "cubic_forces_at_classical_thermal_displacements_percent_of_harmonic": 25, "four_phonon_percent_of_heat_carrying_phonons_scattering": 26, "tunnelling_percent_of_conductivity": 18}, "structure": {"cell": {"a": 8.469, "b": 9.619, "c": 7.98, "beta": 100.77}, "sites": [["Cd", "8f", 0.2452, 0.1444, 0.2917], ["As", "4e", 0, 0.7903, 0.25], ["As", "8f", 0.1242, 0.0476, 0.9703], ["I", "4e", 0, 0.3733, 0.25]], "relaxed_in": "r²SCAN+rVV10", "starting_structure": "a measured one from the Crystallography Open Database"}, "ground_state": {"method": "r²SCAN+rVV10", "program": "dft", "energy_above_hull_meV_per_atom": 0, "magnetic_order": "none"}, "notes_on_the_results": {"notes": ["The direction of the lowest principal value lies 27° from the normal to a and b.", "The conductivity would be 37% higher without four-phonon scattering, and unchanged in the relaxation-time approximation.", "Our own correction for the longest sound waves, which phono3py's mesh samples poorly, gives 14% of the conductivity.", "The grains' walls are taken to scatter every phonon. The conductivity in grains includes 0.14 W/(m K) of tunnelling, which was calculated again with the walls' scattering added to the modes' widths. The values by axis within one grain include tunnelling.", "Tunnelling isn't calculated again for the mean values without four-phonon scattering and with one isotope of each element, but is held at 0.14 W/(m K).", "By the fitted force constants, the lowest optical mode at Γ is 32 cm⁻¹, with 68% of its kinetic energy on Cd and 28% on I; and the lowest mode of the waves that double the cell, at q = (1/2, 1/2, 0), is 29 cm⁻¹, with 54% of its kinetic energy on Cd, 28% on As (23% on As2) and 19% on I. Under 40 cm⁻¹ the fit can be off by tens of cm⁻¹, and can hide a weak instability. A mode can be low because its atoms are heavy, so these shares needn't show which atom is held most loosely.", "At 600 K its phonons are strongly damped. Heat then also shifts their frequencies, which is left out, and can change the value by a third or more.", "A separate calculation of its harmonic spectrum, by frozen waves, found no imaginary mode at its own wavevectors."]}, "run_times": {"this_property": ["Drawing of randomly displaced supercells: 1 s on 4 vCPUs (AMD EPYC).", "r²SCAN+rVV10 single point, 122 runs: from 10 s (36 atoms, 6 k-points) to 54 s (60 atoms, 12 k-points) on 16 vCPUs (AMD EPYC), summing to 45 min.", "r²SCAN DFPT permittivity and Born charges with their ground state (12 atoms, 75 k-points, 320-point k-mesh for the density and further k-points of its own for the field's response): 3.0 min on 16 vCPUs (AMD EPYC).", "phono3py and FourPhonon, phonon Boltzmann transport with three-phonon scattering and randomly sampled four-phonon processes, after a fit of force constants to given forces (12 atoms, 686 three-phonon q-points): 8.2 min on 16 vCPUs (AMD EPYC).", "Together these used 15 vCPU-hours."]}}